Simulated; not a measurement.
{"formula": "HfTi4Al", "space_group": "Cmmm", "property": "plasma frequency and Fermi velocity", "method": {"name": "r²SCAN", "program": "The DFT code and BoltzTraP2 26.3.1", "known_error": "In our tests on 28 metals, its plasma frequencies missed the measured ones by 13% in the median and were mostly too high, most of all in the magnets Fe and FeSn, at 1.7 and 2.6 times the measured."}, "notes": ["BoltzTraP2 interpolated the bands from 318 irreducible k-points. The sums over the Fermi surface are at 300 K, without spin–orbit coupling. The plasma frequency is Drude's, unscreened. All electrons are taken to have one mean free path λ, which isn't calculated. Correlations that make electrons heavier are left out.", "These are the figures of the magnetic order that is given, and can change much with that order."], "caution": "The crystal's structure or ground state is in some doubt; see the notes after the results.", "structure": {"cell": {"a": 4.161, "b": 12.388, "c": 4.125}, "sites": [["Hf", "2a", 0, 0, 0], ["Ti", "4i", 0, 0.3297, 0], ["Ti", "4j", 0, 0.1676, 0.5], ["Al", "2c", 0.5, 0, 0.5]], "relaxed_in": "r²SCAN", "starting_structure": "a calculated one from the Alexandria database"}, "values": {"plasma_frequency_eV": 2.61, "rms_fermi_velocity_1e5_m_per_s": 1.98, "resistivity_times_mean_free_path_1e-16_ohm_m2": 15.5, "lowest_plasma_frequency_eV": 2.44, "highest_plasma_frequency_eV": 2.82, "resistivity_times_mean_free_path_along_best_axis_1e-16_ohm_m2": 14.8, "resistivity_times_mean_free_path_along_worst_axis_1e-16_ohm_m2": 16.0}, "ground_state": {"method": "r²SCAN", "program": "dft", "energy_above_hull_meV_per_atom": 68, "magnetic_order": "antiferromagnetic", "kind_of_order_is_decided_in_this_method": false}, "notes_on_the_results": {"notes": ["The plasma frequency is 2.82 eV along b, 2.55 along a and 2.44 along c, with a root mean square of 2.61. On their own k-mesh, these sums have 1.18 states per eV and atom at the Fermi level.", "The resistivity times λ is 14.8 × 10⁻¹⁶ Ω m² along b, 15.7 along a and 16.0 along c, with a harmonic mean of 15.5.", "The remaining notes are on the crystal's structure and ground state.", "The magnetic order is undecided, since the lowest states are too close to rank with confidence. DFT often gives a metal weak moments that the real one lacks, so this one's may not be real."]}, "run_times": {"this_property": ["r²SCAN single point with band energies, 3 runs (6 atoms, 768 k-points, spin-polarised): from 22 s (bands at 318 k-points) to 36 s (bands at 320 k-points) on 16 vCPUs (AMD EPYC), summing to 81 s.", "BoltzTraP2, band interpolation and Boltzmann transport, 2 runs (6 atoms, 10 bands): 6 s (132 irreducible k-points) and 6 s (318 irreducible k-points) on 4 vCPUs (AMD EPYC).", "Together these used 22 vCPU-minutes."]}}